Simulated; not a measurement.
{"formula": "Ba3PtP", "space_group": "P2_1/c", "property": "electric field gradients and quadrupole couplings", "method": {"name": "r²SCAN+rVV10", "program": "dft", "known_error": "In our tests on 74 crystals, none a known magnet or with a U, 83 quadrupole couplings lay typically 10% from the measured ones, but small ones can be far off, and in four salts with nearly degenerate d orbitals Fe's Mössbauer splittings were mostly 1.6 to 3 times too large."}, "notes": ["The gradients are for atoms at rest. Vzz is the tensor's principal value of largest size. A coupling is the size of eQVzz/h, for the isotope's tabulated quadrupole moment Q (Stone, IAEA, INDC(NDS)-0833, 2021). A site's number counts its element's sites in the structure's order.", "Spin–orbit coupling is left out, which can move the gradients at and beside Pt. In our tests it moved some heavy elements' by next to nothing, and Bi's in Bi₂Se₃ by over half.", "The gradients are those of the magnetic state, whose order, uneven filling of the orbitals or slight distortion can give a site a gradient or an asymmetry that the structure's symmetry forbids. Where it makes a site's atoms differ, the largest is given. An NQR line leaves out the hyperfine field of that order, which would split it."], "caution": "Some of these results are doubtful; see the notes after them.", "structure": {"cell": {"a": 9.388, "b": 8.358, "c": 8.858, "beta": 99.11}, "sites": [["Ba", "4e", 0.0696, 0.0074, 0.2119], ["Ba", "4e", 0.2905, 0.1279, 0.5938], ["Ba", "4e", 0.3707, 0.7017, 0.4849], ["Pt", "4e", 0.0553, 0.679, 0.0155], ["P", "4e", 0.4188, 0.0569, 0.2697]], "relaxed_in": "r²SCAN+rVV10", "starting_structure": "a calculated one from the Alexandria database"}, "values": {"sites": {"Ba1": {"Vzz_1e21_V_per_m2": -4.62, "asymmetry": 0.87, "Vzz_axis": "at 88° to its shortest bond (to Pt)", "isotope": "137Ba", "quadrupole_coupling_size_MHz": 26.4, "highest_NQR_line_MHz": 14.8}, "Ba2": {"Vzz_1e21_V_per_m2": 7.67, "asymmetry": 0.72, "Vzz_axis": "at 75° to its shortest bond (to P)", "isotope": "137Ba", "quadrupole_coupling_size_MHz": 43.7, "highest_NQR_line_MHz": 23.7}, "Ba3": {"Vzz_1e21_V_per_m2": -6.94, "asymmetry": 0.52, "Vzz_axis": "at 89° to its shortest bond (to Pt)", "isotope": "137Ba", "quadrupole_coupling_size_MHz": 39.6, "highest_NQR_line_MHz": 20.7}, "Pt": {"Vzz_1e21_V_per_m2": null}, "P": {"Vzz_1e21_V_per_m2": 1.13, "asymmetry": 0.71}}}, "ground_state": {"method": "r²SCAN+rVV10", "program": "dft", "energy_above_hull_meV_per_atom": 38, "magnetic_order": "ferromagnetic", "kind_of_order_is_decided_in_this_method": false}, "notes_on_the_results": {"notes": ["In 10²¹ V/m², Vzz comes out as −10.3 (asymmetry 0.71) at Pt. That isn't given as a value, since it's what is left of large parts that cancel, on which our codes have disagreed.", "At P, a coarser mesh of k-points may change the gradient by up to a quarter, or by 0.04 × 10²¹ V/m² where it is small.", "Where the asymmetry is near 1, Vzz's sign and axis say little.", "The remaining notes are on the crystal's structure and ground state.", "The magnetic order is undecided, since a rougher run with opposed spins, which are slight within the atomic spheres, ended near or below parallel spins and wasn't followed up. DFT often gives a metal weak moments that the real one lacks, so this one's may not be real."]}, "run_times": {"this_property": ["r²SCAN+rVV10 single point with electric field gradients, 2 runs (20 atoms, spin-polarised): 1.9 min (126 k-points) and 3.5 min (280 k-points) on 16 vCPUs (AMD EPYC)."]}}